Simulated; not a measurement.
{"formula": "Y2(CO3)2(C2O4)·2H2O", "space_group": "Cmcm", "property": "Pockels effect", "method": {"name": "the symmetry of the structure as r²SCAN+rVV10 relaxed it, within 0.03 Å", "program": "dft", "known_error": "It is exact for that structure, but the relaxation can lose a weak distortion, and can't find one that the starting structure's symmetry forbids."}, "notes": ["The remaining notes are on the crystal's structure and ground state.", "The gap in r²SCAN+rVV10 is typically 20 to 30% too narrow, by our tests."], "values": {"largest_r_pm_per_V": 0.0, "largest_n3r_pm_per_V": 0.0, "largest_n3r_over_the_permittivity_along_the_field_pm_per_V": 0.0}, "structure": {"cell": {"a": 14.932, "b": 7.771, "c": 9.49}, "sites": [["Y", "8e", 0.2076, 0, 0], ["H", "16h", 0.1001, 0.3954, 0.0042], ["C", "8f", 0, 0.099, 0.0069], ["C", "8g", 0.2241, 0.8071, 0.25], ["O", "8e", 0.3638, 0, 0], ["O", "8g", 0.1784, 0.9485, 0.25], ["O", "16h", 0.075, 0.171, 0.0118], ["O", "16h", 0.2468, 0.2548, 0.6309]], "relaxed_in": "r²SCAN+rVV10", "starting_structure": "a calculated one from the Materials Project"}, "ground_state": {"method": "r²SCAN+rVV10", "program": "dft", "energy_above_hull_meV_per_atom": 4, "magnetic_order": "none"}, "notes_on_the_results": {"notes": ["It is zero, since the crystal has an inversion centre.", "The remaining notes are on the crystal's structure and ground state.", "The crystal's relaxation began in space group C222_1 with 44 atoms in the primitive cell, and ended within 0.03 Å of the higher symmetry of space group Cmcm."]}}